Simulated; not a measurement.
{"formula": "RbKFe2Cl8", "space_group": "C2/m", "property": "band gap", "method": {"name": "HSE06, without phonons or spin–orbit coupling", "program": "dft", "known_error": "In our tests on 44 magnetic insulators of 3d metals, HSE06 missed the measured gap, mostly an edge of absorption, by 0.7 eV on average, and was usually too wide."}, "notes": ["Whether the gap is direct is judged in the zone of the magnetic cell, which is twice as large as the crystal's primitive cell and folds its bands.", "Excitations within a partly filled d shell can absorb light far below this gap.", "The remaining notes are on the crystal's structure and ground state.", "r²SCAN+U+rVV10 can choose the wrong magnetic order, or give one to a crystal that really has none."], "caution": "The crystal's structure or ground state is in some doubt; see the notes after the results.", "structure": {"cell": {"a": 9.937, "b": 7.172, "c": 10.371, "beta": 92.1}, "sites": [["Rb", "2a", 0, 0, 0], ["K", "2c", 0, 0, 0.5], ["Fe", "4i", 0.437, 0, 0.7435], ["Cl", "4i", 0.3183, 0, 0.5597], ["Cl", "4i", 0.3288, 0, 0.9257], ["Cl", "8j", 0.0678, 0.2501, 0.7443]], "relaxed_in": "r²SCAN+U+rVV10 (U = 2.5 eV on Fe)", "starting_structure": "a calculated one from the Alexandria database"}, "values": {"band_gap_eV": 3.66, "gap_type": "indirect", "least_direct_gap_eV": 3.72, "sizes_of_the_largest_moments_within_atomic_spheres_μB": {"Fe": 3.94, "Cl": 0.14}}, "ground_state": {"method": "r²SCAN+U+rVV10", "program": "dft", "energy_above_hull_meV_per_atom": 28, "band_gap_eV": 2.78, "magnetic_order": "antiferromagnetic"}, "notes_on_the_results": {"notes": ["The remaining notes are on the crystal's structure and ground state.", "The crystal's relaxation moved far from the starting structure."]}, "run_times": {"this_property": ["HSE06 single point with band energies (24 atoms, 12 k-points, bands at 5 k-points, spin-polarised): 1.9 min on 32 vCPUs (Intel Xeon)."]}}